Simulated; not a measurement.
{"formula": "Ni7Au2", "space_group": "P-31m", "property": "electric field gradients and quadrupole couplings", "method": {"name": "r²SCAN", "program": "our DFT code", "known_error": "These runs use our DFT code's usual PAW data, as the ground state did."}, "notes": ["The gradients are for atoms at rest. Vzz is the tensor's principal value of largest size. A coupling is the size of eQVzz/h, for the isotope's tabulated quadrupole moment Q (Stone, IAEA, INDC(NDS)-0833, 2021). A site's number counts its element's sites in the structure's order.", "Spin–orbit coupling is left out, which can move the gradients at and beside Au. In our tests it moved some heavy elements' by next to nothing, and Bi's in Bi₂Se₃ by over half.", "The gradients are those of the magnetic state, whose order, uneven filling of the orbitals or slight distortion can give a site a gradient or an asymmetry that the structure's symmetry forbids. Where it makes a site's atoms differ, the largest is given. An NQR line leaves out the hyperfine field of that order, which would split it.", "The remaining notes are on the crystal's structure and ground state.", "r²SCAN can give a metal moments that are too large, or that the real one lacks, and can choose the wrong order."], "caution": "Some of these results are doubtful; see the notes after them.", "structure": {"cell": {"a": 4.533, "c": 6.23}, "sites": [["Ni", "1a", 0, 0, 0], ["Ni", "6k", 0.326, 0, 0.3492], ["Au", "2c", "1/3", "2/3", 0]], "relaxed_in": "r²SCAN", "starting_structure": "a guess, made by putting other elements into a known structure and scaling its cell"}, "values": {"sites": {"Ni1": {"Vzz_1e21_V_per_m2": 6.67, "asymmetry": 0.0, "isotope": "61Ni", "quadrupole_coupling_size_MHz": 26.1, "highest_NQR_line_MHz": 13.1}, "Ni2": {"Vzz_1e21_V_per_m2": 1.52, "asymmetry": 0.9, "isotope": "61Ni", "quadrupole_coupling_size_MHz": 5.95, "highest_NQR_line_MHz": 3.35}, "Au": {"Vzz_1e21_V_per_m2": 8.12, "asymmetry": 0.0, "Vzz_axis": "along c", "isotope": "197Au", "quadrupole_coupling_size_MHz": 107, "highest_NQR_line_MHz": 53.7}}}, "ground_state": {"method": "r²SCAN", "program": "our DFT code", "energy_above_hull_meV_per_atom": 148, "magnetic_order": "ferromagnetic"}, "notes_on_the_results": {"notes": ["By Löwdin's projections in our DFT code, Au's d orbitals hold 9.67 electrons, and dxy + dx²−y² − (dxz + dyz)/2 − dz² is −0.01, with z along the axis of Vzz. These counts move charge from anions to cations, so they compare only between sites with like neighbours, and to about 0.03 electron. A positive imbalance makes Vzz more positive, but uneven p orbitals, which aren't counted, often outweigh it.", "The gradient at Au is less sure than the known error says. Those of linear gold(I) were 11 to 38% too small, and those of square-planar gold(III) up to 1.9 mm/s off, most of all where the measured one is near zero.", "The gradient at Ni1 and Ni2 is less sure than the known error says. In our repeats of gradients over 0.3 × 10²¹ V/m² that passed our other checks, our DFT code's and VASP's sizes differed by over a quarter at 17 of 48 sites of Ni, against 4% of the sites of most other elements.", "At Ni1 and Ni2, a coarser mesh of k-points may change the gradient by up to a quarter, or by 0.04 × 10²¹ V/m² where it is small.", "Where the asymmetry is near 1, Vzz's sign and axis say little."]}, "run_times": {"this_property": ["Our DFT code, r²SCAN single point with electric field gradients (9 atoms, 4,212 k-points, spin-polarised): 93 s on 16 vCPUs (Intel Xeon).", "Our DFT code, r²SCAN single point with electric field gradients on a coarser k-mesh as a check (9 atoms, 1,960 k-points, spin-polarised): 85 s on 16 vCPUs (Intel Xeon).", "Our DFT code, r²SCAN single point (9 atoms, 968 k-points, spin-polarised): 58 s on 16 vCPUs (AMD EPYC).", "Together these used 63 vCPU-minutes."]}}